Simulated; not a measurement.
{"formula": "C26H32Cl4N4O2Pt", "space_group": "P-1", "property": "band gap", "method": {"name": "HSE06, without phonons or spin–orbit coupling, but for the values that name the coupling", "program": "dft", "known_error": ""}, "notes": ["If this gap lies between the filled and the empty d levels of Pt, excitations within that shell can absorb light far below it.", "The change that spin–orbit coupling makes to the gap is from HSE06 made self-consistent with it.", "Coordinates of k are in the reciprocal axes of the conventional cell."], "values": {"band_gap_eV": 2.64, "gap_type": "indirect, but nearly direct", "valence_top_at": "zone-boundary point k = (0, 0, 0.5)", "conduction_bottom_at": "zone-boundary point k = (0.5, 0, 0)", "least_direct_gap_eV": 2.66, "least_direct_gap_at": "zone-boundary point k = (0, 0, 0.5)", "band_gap_with_spin_orbit_eV": 2.69, "least_direct_gap_with_spin_orbit_eV": 2.71}, "structure": {"cell": {"a": 6.617, "b": 9.923, "c": 11.808, "alpha": 65.94, "beta": 80.79, "gamma": 74.85}, "sites": [["N", "2i", 0.1383, 0.1829, 0.9025], ["N", "2i", 0.249, 0.3762, 0.7486], ["H", "2i", 0.097, 0.8668, 0.6526], ["H", "2i", 0.1041, 0.4364, 0.0905], ["H", "2i", 0.1163, 0.67, 0.7277], ["H", "2i", 0.1789, 0.4411, 0.3571], ["H", "2i", 0.1648, 0.1528, 0.1461], ["H", "2i", 0.2114, 0.0877, 0.4602], ["H", "2i", 0.2288, 0.5891, 0.2157], ["H", "2i", 0.3016, 0.3306, 0.1967], ["H", "2i", 0.3314, 0.7379, 0.6361], ["H", "2i", 0.3447, 0.5925, 0.5044], ["H", "2i", 0.3718, 0.4283, 0.0389], ["H", "2i", 0.4046, 0.5157, 0.3345], ["H", "2i", 0.4289, 0.1505, 0.0927], ["H", "2i", 0.4494, 0.9645, 0.6441], ["H", "2i", 0.4634, 0.0755, 0.7263], ["H", "2i", 0.4673, 0.8632, 0.4337], ["Pt", "1a", 0, 0, 0], ["C", "2i", 0.078, 0.2523, 0.67], ["C", "2i", 0.0787, 0.7563, 0.5323], ["C", "2i", 0.1185, 0.1587, 0.5081], ["C", "2i", 0.1176, 0.6551, 0.3722], ["C", "2i", 0.1573, 0.2658, 0.7739], ["C", "2i", 0.1602, 0.7591, 0.6423], ["C", "2i", 0.1933, 0.6628, 0.4719], ["C", "2i", 0.2019, 0.1631, 0.6075], ["C", "2i", 0.2392, 0.5447, 0.3162], ["C", "2i", 0.2254, 0.2509, 0.9524], ["C", "2i", 0.2609, 0.3634, 0.1018], ["C", "2i", 0.2692, 0.2204, 0.0804], ["C", "2i", 0.4229, 0.0802, 0.6387], ["O", "2i", 0.291, 0.367, 0.8648], ["Cl", "2i", 0.1874, 0.8683, 0.8786], ["Cl", "2i", 0.2864, 0.8873, 0.1234]], "relaxed_in": "r²SCAN+rVV10", "starting_structure": "a measured one from the Crystallography Open Database"}, "ground_state": {"method": "r²SCAN+rVV10", "program": "dft", "energy_above_hull_meV_per_atom": 245, "band_gap_eV": 1.83, "band_gap_with_spin_orbit_eV": 1.86, "magnetic_order": "none"}, "run_times": {"this_property": ["HSE06 single point with band energies, 2 runs (69 atoms): 27 s (8 k-points, bands at 1 k-point) and 57 s (18 k-points, bands at 7 k-points) on 32 vCPUs (Intel Xeon).", "HSE06+SOC single point with band energies (69 atoms, 8 k-points, bands at 1 k-point): 2.5 min on 32 vCPUs (Intel Xeon).", "Together these used 2.1 vCPU-hours."]}}